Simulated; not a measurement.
{"formula": "TiMn3Ir2Al2", "space_group": "P-4m2", "property": "magnetic moments under pressure", "method": {"name": "r²SCAN, from cells of slightly less and more volume with the shape and atoms relaxed, at 0 K", "program": "dft", "known_error": "In our tests of r²SCAN on three strongly magnetic metals, the net moment's fall with pressure was within 12% of the measured one in two of them, but three times too small in YFe₂, and in 29 crystals whose d ln m/d ln V was 1 or more, another meta-GGA found no magnetic order in half, and typically differed by a factor of two in the rest."}, "notes": ["r²SCAN can give V, Cr or Mn moments that are too large, or that the real metal lacks, and may then make it far too soft. In one test, on ten metals in which a third or more of the atoms were of those elements and had at least 1 μB, three bulk moduli were 24 to 43% below the measured ones, and the rest within 18%.", "The values leave out spin–orbit coupling.", "The remaining notes are on the crystal's structure and ground state.", "r²SCAN can give a metal moments that are too large, or that the real one lacks, and can choose the wrong order.", "r²SCAN's large moments on Mn made several metals' volumes over 5% too large in our tests."], "values": {"log_moment_slope_with_log_volume": 0.93, "hydrostatic_bulk_modulus_GPa": 154}, "structure": {"cell": {"a": 4.398, "c": 5.841}, "sites": [["Ti", "1a", 0, 0, 0], ["Mn", "1c", 0.5, 0.5, 0.5], ["Mn", "2g", 0, 0.5, 0.27], ["Ir", "2g", 0, 0.5, 0.7592], ["Al", "1b", 0.5, 0.5, 0], ["Al", "1d", 0, 0, 0.5]], "relaxed_in": "r²SCAN", "starting_structure": "a calculated one from the Open Quantum Materials Database"}, "ground_state": {"method": "r²SCAN", "program": "dft", "energy_above_hull_meV_per_atom": 1, "magnetic_order": "antiferromagnetic"}, "notes_on_the_results": {"notes": ["With 2% less and more volume (steps of 0.02 in ln V), and the shape and atoms relaxed, in the same magnetic order, the pressure changes by +3.21 and −2.95 GPa, which is a bulk modulus of 154 GPa. Each 1% of volume changes a by 0.33% and c by 0.34%.", "The integral of the spin density's size, which is 1.49 μB per atom, changes by −1.92% when squeezed and by +1.82% when stretched, so d ln m/d ln V is 0.93."]}, "run_times": {"this_property": ["r²SCAN relaxation in a fixed cell, 7 runs (16 atoms, 384 k-points, spin-polarised): from 29 s (1 step) to 51 s (3 steps) on 16 vCPUs (AMD EPYC), summing to 4.5 min."]}}